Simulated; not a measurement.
{"film": "amorphous In–Ga oxide (In:Ga = 1:2)", "defect": "an oxygen vacancy", "method": "Plane-wave PAW DFT in VASP 6.6.1, with the potentials In_d, Ga_d_GW, Zn, O and H, at 450 eV, in a periodic amorphous cell of about 72 metal atoms, made self-consistent at the one k-point (¼, ¼, ¼). Each run begins with a rough one in PBEsol, which in a charged cell gives a BRMIX warning, as it starts from neutral atoms. Every run is a single point at a structure that r²SCAN relaxed in our DFT code, in a cell that a learned potential had quenched. A defect's structure is a minimum from a search about one site. It needn't be the lowest there, nor its charge the stable one. The cell has one defect for about 100 O, and a uniform background cancels any charge. Its O are matched to the perfect film's by the least movement, which also names any vacant site, and a distance from the defect is from the nearest of that site and its H. r²SCAN and LAK are meta-GGAs, and HSE06 is a screened hybrid. A shift is a core electron's binding energy, as XPS sees it, less its element's mean in the perfect cell. An initial-state shift has no hole, and is that of the depth of r²SCAN's 1s level, for the metals too. A shift with the hole comes from the cost in total energy of taking an electron from one atom's O 1s, In 3d, Ga 2p or Zn 2p shell and out of the cell, while the valence electrons relax, without spin, and the atoms and the other core electrons are held. That cost less the 1s level's depth is set against its mean over eight O, or two atoms of that metal, drawn at random from the perfect cell, and the difference is added to the initial-state shift. A defect's cell is aligned with the perfect one on the levels of the half of the atoms that lie furthest from the defect. The atoms described are any hydroxyl's O, the nearest metal to any H on metal and, where electrons are trapped, the nearby metal or pair of metals whose spheres gain most s electrons in r²SCAN. Beside an H, those must also match the metals that hold the electrons in our DFT code. If that leaves no O or no metal, the most changed one is added, which is that within 4 Å whose 1s level the defect moves most, up or down. In, Ga and Zn count as bonded to O within 2.65, 2.35 and 2.5 Å, and to H within 2.45, 2.2 and 2.25, and H to O within 1.3.", "film's_making": "The film is modelled by 8 cubic, periodic and stoichiometric cells of 180 atoms, with no surface and no hydrogen of their own. A learned potential cooled each from a melt, at 10 K/ps from 1,900 to 700 K, at no pressure. r²SCAN relaxed the cells to zero pressure, though a cube keeps a shear stress of about 1 GPa, and aged them: it put a vacancy (neutral, and +2) or a proton at each O, or a hydride beside each metal atom, relaxed, undid that and relaxed again, and kept any form that was over 0.04 eV lower with no O–O or metal–metal bond. A wider search can still find lower ones. A sputtered or ALD film isn't made so, and its structure may differ.", "known_errors": "An initial-state shift can have the wrong sign beside a defect: in our first 450 or so defects, r²SCAN's hole added 0.4 to 1.0 eV at a hydroxyl, and took 0.3 to 1.0 eV from a metal with trapped electrons, 0.2 ± 0.1 from a hydride's metal and 0.1 ± 0.2 from an O beside a vacancy. Beside a charged defect that was alone, with no free carriers, the shifts would be roughly 0.2 eV higher for each positive charge and lower for each negative one, which can be 100% of them, and that isn't added. The few drawn atoms leave the zero of the shifts with a hole unsure by about 0.04 eV, or 8% of a shift of 0.5 eV. In five defects' cells, a cutoff of 600 eV or four k-points moved r²SCAN's shifts by at most 0.01 eV, or 2% of their mean size. Between gases, such shifts were within about 5% of those of PySCF with all electrons, though each metal had only two or three gases. No larger cell was tried, and no second code has repeated a film.", "lab_check": "Against hydroxyls' measured O 1s shifts in eight crystalline hydroxides and oxyhydroxides, r²SCAN's were 14% (0.16 eV) off on average, mostly too small, which passes our bar of 25%. LAK's and HSE06's were 12% off. In amorphous InGaZnO₄, ZnGa₂O₄ and ZnAl₂O₄, seven separations of O 1s from a metal's line, less the same in that metal's own oxide, were 92% (0.23 eV) off in r²SCAN, which misses that bar, though the sources themselves scatter by 0.1 to 0.3 eV. The shifts of metal–metal bonds in GaSe and InSe had the right sign and were 33% too small, but are too few for a test. No shift at a vacancy or a hydride was checked.", "series": "XPS shifts: oxygen vacancies in amorphous In–Ga oxide (In:Ga = 1:2)", "cell": {"name": "cell 5, site 73", "atoms_with_no_defect": "In24 Ga48 O108", "side_Å": 13.04, "film's_density_g/cm³": 5.82}, "charge": "+2", "metals_about_the_vacant_site_in_the_perfect_film": "Ga3", "atoms_within_4_Å_of_the_defect_or_described_below,_by_their_numbers_in_this_cell,_xyz_in_Å": "the vacant site: 0.00 0.00 0.00; O 104: 1.06 0.14 -1.29; Ga 31: 0.89 1.69 -0.28; Ga 50: -0.13 -1.26 -1.74; O 118: -1.77 -1.38 -1.01; O 96: 1.56 1.37 1.44; Ga 43: -1.97 -0.03 1.75; O 110: -0.20 -0.34 2.71; In 1: 1.85 -0.73 2.03; O 137: 0.69 -2.42 1.31; O 81: -2.81 0.70 0.19; O 167: -0.54 2.83 -0.40; O 114: 1.35 -2.37 -1.49; Ga 40: 2.65 -0.97 -1.36; O 171: -1.62 0.96 -2.55; O 122: -1.46 1.88 2.34; O 142: -2.03 -1.93 1.80; O 73: 3.16 -1.01 0.41; Ga 64: -3.04 -0.04 -1.73; Ga 32: -2.35 -2.75 0.16; O 154: 2.21 2.79 -0.93; Ga 39: -0.01 1.42 3.48; Ga 71: -0.47 -2.41 2.85; Ga 68: -1.57 2.77 -2.07; O 95: -0.23 -1.40 -3.60", "about_this_form": ["The film doesn't go back once this defect is undone, so its changes include a lasting rearrangement."], "atoms": [{"line": "O 1s of atom 96", "is": "the most changed O within 4 Å", "neighbours_(and_how_many_O_each_metal_has)": "Ga at 1.87 Å (4 O), In at 2.11 Å (5 O), In at 2.19 Å (6 O)", "from_the_defect_Å": 2.53, "in_the_perfect_film": "Ga at 1.89 Å (5 O), In at 2.06 Å (5 O), In at 2.13 Å (5 O)", "moved_from_there_Å": 0.27, "initial-state_shift_in_r²SCAN_eV": 0.4, "of_which_the_change_from_the_perfect_film_eV": 0.54, "shift_with_the_hole_eV": {"r²SCAN": 0.3, "LAK": 0.3, "HSE06": 0.32}}, {"line": "Ga 2p of atom 71", "is": "the most changed metal within 4 Å", "neighbours": "O at 1.91, 1.93, 1.94, 2.03, 2.09 and 2.20 Å; nearest metal Ga at 2.78 Å", "from_the_defect_Å": 3.76, "in_the_perfect_film": "O at 1.84, 1.87, 1.87 and 1.87 Å; nearest metal Ga at 2.95 Å", "moved_from_there_Å": 0.36, "initial-state_shift_in_r²SCAN_eV": -0.11, "of_which_the_change_from_the_perfect_film_eV": -0.39, "shift_with_the_hole_eV": {"r²SCAN": -0.08, "LAK": -0.04, "HSE06": -0.1}}], "other_atoms_within_4_Å": {"columns": "the atom (and its neighbours), its distance from the defect in Å, its initial-state shift in r²SCAN, and the change in that from the perfect film, in eV", "rows": ["O 104 (Ga3, was Ga4) 1.68 0.72 -0.04", "Ga 31 (4 O, was 5 O) 1.93 0.20 0.09", "Ga 50 (4 O, was 5 O) 2.16 0.37 0.01", "O 118 (Ga3) 2.46 0.10 0.33", "Ga 43 (5 O, was 4 O) 2.63 0.31 0.26", "O 110 (InGa3, was InGa2) 2.74 0.17 0.22", "In 1 (6 O, was 5 O) 2.84 0.25 0.24", "O 137 (InGa2) 2.84 -0.58 -0.51", "O 81 (Ga3) 2.91 -0.17 0.07", "O 167 (InGa2) 2.91 0.25 0.16", "O 114 (Ga3) 3.11 0.26 0.01", "Ga 40 (4 O) 3.13 0.25 0.05", "O 171 (Ga3) 3.17 0.10 -0.15", "O 122 (InGa3, was InGa2) 3.33 0.01 0.18", "O 142 (Ga3) 3.34 -0.08 -0.45", "O 73 (In2Ga) 3.34 -0.09 -0.32", "Ga 64 (5 O) 3.50 -0.25 -0.09", "Ga 32 (4 O) 3.62 -0.08 -0.07", "O 154 (Ga3) 3.68 0.01 0.17", "Ga 39 (5 O) 3.76 0.02 0.22", "Ga 68 (5 O) 3.80 -0.16 -0.13", "O 95 (Ga4) 3.87 0.58 0.13"]}, "initial-state_shifts_in_r²SCAN_of_the_cell's_107_O": {"mean_change_from_the_perfect_film_of_the_14_within_4_Å_eV": 0.03, "greatest_eV": {"here": 1.0, "at_the_same_sites_in_the_perfect_film": 0.81}, "number_over_+0.8_eV": {"here": 1, "at_the_same_sites_in_the_perfect_film": 2}}, "rough_addition_to_the_shifts_beside_the_defect_if_it_were_alone,_with_no_background_or_free_carriers,_as_a_point_charge_in_the_film's_calculated_static_permittivity_eV": 0.4, "mean_seconds_for_one_hole_on_16_vCPUs,_with_the_last_two_starting_from_r²SCAN's_orbitals": {"the start in PBEsol": 192, "r²SCAN": 337, "LAK": 424, "HSE06": 2245}, "run_times": ["r²SCAN ground state, with core levels and field gradients, in VASP, 2 runs (179 to 180 atoms): 597 to 662 s each on 16 vCPUs (Intel Xeon).", "single points with a core hole in r²SCAN, then LAK, then HSE06, in VASP, 2 runs (179 atoms): 3,190 to 3,209 s each on 16 vCPUs (Intel Xeon).", "LAK ground state, with core levels and field gradients, in VASP (179 atoms): 1,097 s on 16 vCPUs (AMD EPYC).", "HSE06 ground state, with core levels and field gradients, in VASP (179 atoms): 2,470 s on 16 vCPUs (Intel Xeon)."]}